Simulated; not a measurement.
{"material": "amorphous SiO₂/largely crystalline HfO₂ with an oxide layer of 75% Y and 25% La", "family": "dipole layers between amorphous silica and largely crystalline hafnia", "design": {"dopant": "Y", "codopant": "La", "share": 25}, "added_cations_1e14_per_cm2": {"La": 1.81, "Y": 5.44}, "method": "Learned potentials made this structure. NEP89 quenched the two films, and PET-MAD relaxed them, and then, with every mass set to 25 u, melted the middle of the stack at 5000 K, held it at 3200 K for 4.5 ps, cooled it to 1400 K in 9 ps and then to 100 K, and relaxed it. r²SCAN at 500 eV (PAW, Γ point, dipole correction) then relaxed it for up to 12 steps, towards 0.12 eV/Å. Atoms tagged 0 stayed where the potentials put them, and those tagged 2 moved as one body. The undoped stacks' and crystalline oxides' values were calculated beforehand in the DFT code, with the same PAW files. A threshold shift is the vacuum step of a blank, which is the same stack with a layer of HfO₂, less this stack's.", "check_against_measurements": "This method missed its check: for six elements, differences between mean shifts were 0.32 V off, where 0.25 was allowed and predicting no change gives 0.44. That supports a large change's direction, and not its size. The other quantities are unchecked. Measured with Y alone, in other stacks: −0.14 V for 0.1 nm of its oxide, and −0.22 V for 0.7 nm (Zheng et al., IEEE Transactions on Electron Devices, 2022).", "limits": "There is no silicon channel, gate metal or fixed charge, and the layer was put at the interface by hand. The potentials have no explicit long-range electrostatics. PET-MAD's energies favour large dipoles more than r²SCAN's do, so it probably exaggerates differences between layers. The slab's free faces can set its gap. The melt's height is fixed by an assumed volume for each oxide, which the added thickness mostly repeats.", "note": "This is one small glass. Its step scatters from glass to glass by 0.6 to 1.2 V, depending on the layer, so only the mean of many is a prediction. A state's shares are as the DFT code divides it among the atoms, and another division would give other shares.", "zero_of_the_shifts": "The blank only adds HfO₂ to HfO₂, which should shift nothing, yet its vacuum step lies 0.26 ± 0.05 V from that of the stack with no layer, for an unknown cause. So the zero of these shifts is unsure by about that much, and those from the blank were mostly more negative than the measured ones.", "threshold_shift_of_all_cells_V": {"mean": -0.357, "standard_error": 0.072, "cells": 128, "mean_from_the_stack_with_no_layer": -0.092}, "r2SCAN": {"vacuum_step_hafnia_less_silica_eV": -2.069, "slab_gap_eV": 3.464, "highest_filled_state_shares": {"Si": 0.01, "O": 0.95, "Hf": 0.02, "La": 0.0, "Y": 0.02}, "lowest_empty_state_shares": {"Si": 0.0, "O": 0.4, "Hf": 0.59, "La": 0.0, "Y": 0.0}, "threshold_shift_V": 0.589, "largest_force_left_eV_per_angstrom": 0.118, "dopants": {"La": {"effective_coordination_number": 6.55, "oxygen_bond_angstrom": 2.517, "share_of_its_oxygens_on_Si": 0.79, "share_of_its_oxygens_on_Hf": 0.43}, "Y": {"effective_coordination_number": 5.44, "oxygen_bond_angstrom": 2.29, "share_of_its_oxygens_on_Si": 0.48, "share_of_its_oxygens_on_Hf": 0.74}}, "Si_O_Si_bridges": 39, "oxygens_on_one_Si": 18, "O_O_bonds": 0}, "structure_from_the_learned_potentials": {"cell_angstrom": [10.5, 10.5, 29.0], "elements": "Si O Si O O O O O O Si O O Si O O O Si O O O Si O O O Si O O O O O Si O Si Si Si Si Si Si O O O O O Si Si O O O Si O O Si O Si Si O O Si O Si O O O O Si O O O O O Si O O Hf O O O O O O O O Hf Hf O Hf O O Hf O O O O O O O O O Hf Hf Hf Hf Hf Hf Hf O Hf O O O O O Hf Hf Hf Hf O O O Hf O O O Hf O O O Hf O O O O O Hf Hf O O O O Hf O Hf O O O O O La O Y Y Y Y O O Y O O O O La Y O O", "tags": "00101001100001000111111100000101000011100011011011010110011001000110111021122122111211212121211222121211122111121121221122221122221212211212122111111111111111111111", "positions_angstrom": [[4.132, 8.754, 5.812], [2.688, 8.373, 5.11], [9.756, 9.804, 12.949], [7.721, 10.191, 6.173], [7.228, 9.431, 11.905], [3.812, 10.216, 6.42], [1.936, 1.716, 5.931], [4.675, 2.171, 10.118], [5.531, 7.878, 10.982], [5.612, 3.394, 6.524], [0.353, 2.418, 8.02], [10.269, 0.332, 6.526], [8.254, 7.881, 8.348], [9.962, 2.622, 10.216], [8.756, 3.938, 7.783], [3.432, 5.638, 8.23], [9.342, 2.672, 8.614], [2.136, 1.398, 10.535], [1.719, 5.811, 16.786], [7.364, 2.73, 10.108], [1.066, 8.989, 15.081], [5.585, 4.393, 10.915], [8.573, 9.653, 14.086], [1.241, 6.327, 9.653], [0.407, 1.832, 6.482], [3.043, 1.366, 8.2], [9.001, 9.326, 8.33], [4.945, 4.82, 6.101], [0.233, 7.231, 5.432], [9.944, 5.284, 11.458], [9.237, 6.753, 5.87], [3.304, 7.826, 9.847], [8.638, 3.799, 6.156], [2.546, 6.866, 8.855], [3.883, 5.871, 6.675], [1.753, 7.31, 5.958], [1.006, 5.488, 11.0], [7.085, 9.962, 13.458], [4.179, 10.19, 10.048], [9.83, 2.774, 5.655], [2.514, 5.866, 5.78], [5.71, 3.415, 8.128], [1.515, 6.27, 12.335], [0.651, 2.976, 13.91], [7.04, 8.724, 5.954], [6.78, 3.724, 13.383], [0.984, 2.416, 12.416], [8.46, 1.379, 8.136], [5.872, 3.214, 9.762], [9.973, 8.386, 12.223], [4.424, 7.41, 6.7], [7.124, 7.9, 11.318], [5.634, 8.903, 5.15], [5.404, 4.254, 12.545], [1.03, 2.6, 10.799], [9.16, 6.843, 7.493], [8.917, 5.226, 5.442], [3.547, 1.125, 9.694], [7.913, 7.555, 9.908], [3.354, 1.25, 6.632], [6.888, 8.104, 7.476], [1.69, 4.048, 10.597], [7.098, 3.296, 5.859], [4.581, 2.198, 6.12], [8.854, 0.055, 7.286], [0.609, 10.031, 13.908], [6.759, 1.038, 13.361], [1.863, 7.658, 7.577], [7.678, 6.936, 12.551], [2.669, 9.079, 15.002], [4.15, 8.745, 10.862], [8.114, 7.74, 5.207], [9.155, 1.509, 23.836], [7.058, 8.726, 18.28], [7.323, 5.308, 20.251], [6.346, 1.507, 23.886], [9.156, 5.012, 23.833], [8.842, 5.661, 18.057], [1.416, 3.258, 22.074], [3.911, 8.508, 23.837], [5.98, 6.542, 18.333], [0.281, 5.03, 19.893], [5.497, 6.6, 20.225], [10.45, 10.256, 23.462], [1.216, 4.427, 14.329], [3.949, 3.047, 19.65], [3.906, 1.514, 23.831], [7.929, 8.046, 20.038], [7.783, 1.509, 22.363], [5.633, 9.964, 17.373], [3.947, 6.757, 21.877], [2.871, 1.411, 20.272], [9.162, 8.51, 23.836], [5.439, 3.446, 18.33], [4.42, 2.989, 12.952], [3.903, 5.012, 23.837], [6.345, 5.007, 23.887], [3.941, 3.265, 21.877], [8.56, 3.756, 15.529], [5.2, 6.758, 23.462], [9.833, 6.577, 12.988], [2.534, 5.01, 22.361], [6.725, 1.51, 18.031], [9.343, 6.497, 19.781], [6.961, 4.761, 18.17], [6.666, 3.259, 22.073], [10.453, 6.758, 23.458], [0.205, 7.61, 18.782], [10.075, 3.45, 16.747], [5.276, 1.266, 19.479], [6.076, 9.066, 14.374], [9.192, 3.257, 21.879], [5.417, 2.456, 14.718], [4.566, 9.341, 15.792], [7.783, 5.009, 22.362], [3.99, 10.151, 19.664], [9.195, 10.257, 21.878], [1.096, 5.009, 23.884], [4.401, 0.728, 14.907], [1.127, 9.597, 18.564], [1.096, 1.507, 23.89], [6.352, 8.51, 23.888], [6.669, 10.258, 22.07], [5.195, 3.259, 23.46], [7.88, 0.016, 18.512], [7.065, 2.239, 16.054], [6.671, 6.76, 22.076], [5.203, 10.257, 23.461], [1.419, 10.259, 22.074], [3.946, 10.255, 21.879], [8.986, 5.747, 14.739], [9.196, 6.76, 21.876], [0.363, 0.829, 18.856], [2.538, 8.51, 22.362], [2.532, 1.509, 22.363], [6.987, 4.91, 16.16], [3.916, 5.212, 19.967], [1.422, 6.76, 22.068], [9.5, 2.95, 13.911], [10.446, 3.257, 23.463], [2.979, 9.966, 17.893], [7.787, 8.509, 22.364], [1.102, 8.507, 23.885], [2.386, 8.8, 20.146], [4.105, 3.573, 15.638], [1.482, 1.957, 14.852], [0.551, 7.496, 14.615], [2.897, 6.288, 14.318], [9.537, 0.574, 12.042], [6.623, 6.705, 14.769], [1.998, 5.89, 18.88], [10.25, 2.906, 18.949], [9.925, 6.958, 16.554], [2.298, 3.547, 18.569], [5.29, 8.558, 19.834], [2.072, 3.566, 16.335], [3.492, 9.099, 12.278], [8.028, 2.921, 18.662], [0.503, 9.106, 16.592], [4.995, 5.639, 13.31], [2.791, 0.632, 13.177], [8.212, 2.253, 12.068], [4.663, 7.345, 15.65], [7.904, 7.911, 16.69]]}, "structure_after_r2SCAN": {"cell_angstrom": [10.5, 10.5, 29.0], "elements": "Si O Si O O O O O O Si O O Si O O O Si O O O Si O O O Si O O O O O Si O Si Si Si Si Si Si O O O O O Si Si O O O Si O O Si O Si Si O O Si O Si O O O O Si O O O O O Si O O Hf O O O O O O O O Hf Hf O Hf O O Hf O O O O O O O O O Hf Hf Hf Hf Hf Hf Hf O Hf O O O O O Hf Hf Hf Hf O O O Hf O O O Hf O O O Hf O O O O O Hf Hf O O O O Hf O Hf O O O O O La O Y Y Y Y O O Y O O O O La Y O O", "tags": "00101001100001000111111100000101000011100011011011010110011001000110111021122122111211212121211222121211122111121121221122221122221212211212122111111111111111111111", "positions_angstrom": [[4.132, 8.754, 5.812], [2.688, 8.373, 5.11], [9.683, 9.772, 12.737], [7.721, 10.191, 6.173], [7.107, 9.388, 11.852], [3.812, 10.216, 6.42], [1.936, 1.716, 5.931], [4.742, 2.1, 10.099], [5.502, 7.781, 10.871], [5.612, 3.394, 6.524], [0.353, 2.418, 8.02], [10.269, 0.332, 6.526], [8.254, 7.881, 8.348], [9.966, 2.607, 10.195], [8.756, 3.938, 7.783], [3.432, 5.638, 8.23], [9.342, 2.672, 8.614], [2.176, 1.354, 10.496], [1.686, 5.798, 16.56], [7.385, 2.774, 10.05], [0.993, 9.0, 14.841], [5.536, 4.4, 10.828], [8.554, 9.65, 13.937], [1.216, 6.26, 9.556], [0.407, 1.832, 6.482], [3.043, 1.366, 8.2], [9.001, 9.326, 8.33], [4.945, 4.82, 6.101], [0.233, 7.231, 5.432], [9.9, 5.224, 11.324], [9.237, 6.753, 5.87], [3.213, 7.821, 9.898], [8.638, 3.799, 6.156], [2.546, 6.866, 8.855], [3.883, 5.871, 6.675], [1.753, 7.31, 5.958], [0.968, 5.428, 10.894], [7.027, 9.941, 13.402], [4.199, 10.145, 10.018], [9.83, 2.774, 5.655], [2.514, 5.866, 5.78], [5.71, 3.415, 8.128], [1.447, 6.253, 12.21], [0.639, 2.883, 13.786], [7.04, 8.724, 5.954], [6.765, 3.697, 13.24], [0.977, 2.284, 12.324], [8.46, 1.379, 8.136], [5.877, 3.206, 9.728], [9.874, 8.344, 12.029], [4.424, 7.41, 6.7], [7.076, 7.858, 11.264], [5.634, 8.903, 5.15], [5.377, 4.228, 12.45], [1.043, 2.542, 10.724], [9.16, 6.843, 7.493], [8.917, 5.226, 5.442], [3.592, 1.087, 9.667], [7.909, 7.527, 9.891], [3.354, 1.25, 6.632], [6.888, 8.104, 7.476], [1.7, 3.996, 10.568], [7.098, 3.296, 5.859], [4.581, 2.198, 6.12], [8.854, 0.055, 7.286], [0.562, 10.025, 13.655], [6.718, 1.019, 13.27], [1.863, 7.658, 7.577], [7.616, 6.901, 12.5], [2.593, 9.08, 14.803], [4.164, 8.706, 10.835], [8.114, 7.74, 5.207], [9.184, 1.334, 23.478], [7.057, 8.637, 18.048], [7.356, 5.171, 19.914], [6.375, 1.332, 23.529], [9.185, 4.836, 23.476], [8.841, 5.491, 17.698], [1.445, 3.083, 21.717], [3.94, 8.332, 23.48], [5.942, 6.367, 18.031], [0.273, 4.94, 19.616], [5.495, 6.449, 19.911], [10.479, 10.081, 23.105], [1.207, 4.345, 14.149], [3.942, 2.903, 19.342], [3.935, 1.339, 23.474], [7.925, 7.901, 19.754], [7.812, 1.334, 22.006], [5.525, 9.872, 17.364], [3.976, 6.582, 21.52], [2.894, 1.22, 19.904], [9.19, 8.335, 23.479], [5.44, 3.281, 18.049], [4.412, 2.944, 12.848], [3.932, 4.836, 23.48], [6.374, 4.832, 23.53], [3.97, 3.09, 21.52], [8.609, 3.728, 15.366], [5.229, 6.583, 23.105], [9.767, 6.542, 12.817], [2.563, 4.834, 22.004], [6.787, 1.41, 17.835], [9.313, 6.328, 19.434], [6.938, 4.612, 17.877], [6.695, 3.083, 21.716], [10.482, 6.583, 23.101], [0.161, 7.518, 18.509], [10.122, 3.341, 16.559], [5.338, 1.159, 19.297], [6.045, 9.09, 14.374], [9.221, 3.082, 21.522], [5.436, 2.445, 14.61], [4.414, 9.346, 15.732], [7.812, 4.834, 22.005], [4.086, 10.015, 19.275], [9.224, 10.082, 21.521], [1.125, 4.834, 23.527], [4.392, 0.733, 14.856], [1.128, 9.488, 18.286], [1.124, 1.332, 23.533], [6.381, 8.335, 23.531], [6.698, 10.082, 21.713], [5.224, 3.084, 23.103], [7.937, -0.12, 18.226], [7.108, 2.185, 15.906], [6.7, 6.584, 21.719], [5.232, 10.082, 23.104], [1.448, 10.084, 21.717], [3.974, 10.08, 21.522], [9.023, 5.664, 14.586], [9.224, 6.585, 21.519], [0.378, 0.692, 18.645], [2.567, 8.334, 22.006], [2.561, 1.334, 22.006], [6.924, 4.811, 15.893], [3.899, 5.045, 19.676], [1.451, 6.585, 21.711], [9.492, 2.86, 13.782], [10.475, 3.082, 23.106], [2.982, 9.821, 17.52], [7.816, 8.334, 22.007], [1.131, 8.332, 23.528], [2.451, 8.607, 19.771], [4.11, 3.563, 15.505], [1.469, 1.877, 14.746], [0.489, 7.503, 14.392], [2.86, 6.307, 14.152], [9.433, 0.512, 11.808], [6.555, 6.705, 14.681], [1.991, 5.858, 18.641], [10.301, 2.788, 18.732], [9.938, 6.897, 16.306], [2.25, 3.438, 18.339], [5.326, 8.395, 19.587], [2.074, 3.535, 16.132], [3.57, 9.053, 12.274], [8.051, 2.8, 18.494], [0.421, 9.1, 16.35], [4.949, 5.605, 13.213], [2.832, 0.623, 13.061], [8.189, 2.225, 11.966], [4.581, 7.359, 15.534], [7.865, 7.8, 16.458]]}, "run_times": ["melt and quench of 2 cells with the learned potential PET-MAD, 64 runs (164 atoms): 2,254 to 5,238 s each on 4 vCPUs (AMD EPYC, Intel Xeon).", "r²SCAN relaxation, 128 runs (164 atoms): 128 to 759 s each on 16 vCPUs (AMD EPYC, Intel Xeon).", "HSE06 single point, 4 runs (164 atoms): 476 to 512 s each on 16 vCPUs (AMD EPYC)."]}